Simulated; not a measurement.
{"formula": "K2YPaS4", "space_group": "P2/m", "property": "plasma frequency and Fermi velocity", "method": {"name": "r²SCAN+rVV10", "program": "The DFT code and BoltzTraP2 26.3.1", "known_error": "In our tests on 28 metals, its plasma frequencies missed the measured ones by 13% in the median and were mostly too high, most of all in the magnets Fe and FeSn, at 1.7 and 2.6 times the measured."}, "notes": ["BoltzTraP2 interpolated the bands from 364 irreducible k-points. The sums over the Fermi surface are at 300 K, without spin–orbit coupling. The plasma frequency is Drude's, unscreened. All electrons are taken to have one mean free path λ, which isn't calculated. Correlations that make electrons heavier are left out.", "In reality an actinide's 5f bands are much changed by spin–orbit coupling and by correlation, which are left out, so these figures are only a rough guide wherever those bands reach the Fermi level.", "These are the figures of the magnetic order that is given, and can change much with that order.", "The remaining notes are on the crystal's structure and ground state.", "Few compounds of Pa have been made, so a missing competing phase is likelier than usual.", "A partly filled 5f shell has several states in r²SCAN, and a calculation can end in one that is up to 0.1 eV per atom above the lowest, with another gap and another ranking of the magnetic orders.", "r²SCAN puts the filled 5f levels of protactinium too high and the empty ones too low, which can close a gap.", "r²SCAN+rVV10 can give a metal moments that are too large, or that the real one lacks, and can choose the wrong order."], "caution": "Some of these results are doubtful; see the notes after them.", "values": {"plasma_frequency_eV": 0.5, "rms_fermi_velocity_1e5_m_per_s": 1.06, "resistivity_times_mean_free_path_1e-16_ohm_m2": 259, "lowest_plasma_frequency_eV": 0.2, "highest_plasma_frequency_eV": 0.61, "resistivity_times_mean_free_path_along_best_axis_1e-16_ohm_m2": 181, "resistivity_times_mean_free_path_along_worst_axis_1e-16_ohm_m2": null}, "structure": {"cell": {"a": 7.025, "b": 4, "c": 7.68, "beta": 107.39}, "sites": [["K", "1a", 0, 0, 0], ["K", "1e", 0.5, 0.5, 0], ["Y", "1f", 0, 0.5, 0.5], ["Pa", "1g", 0.5, 0, 0.5], ["S", "2m", 0.2339, 0, 0.7069], ["S", "2n", 0.2597, 0.5, 0.2899]], "relaxed_in": "r²SCAN+rVV10", "starting_structure": "a calculated one from the Alexandria database"}, "ground_state": {"method": "r²SCAN+rVV10", "program": "dft", "energy_above_hull_meV_per_atom": 51, "magnetic_order": "antiferromagnetic"}, "notes_on_the_results": {"notes": ["The plasma frequency is 0.61 eV along a, 0.58 along b and 0.20 normal to the ab plane, with a root mean square of 0.50. On their own k-mesh, these sums have 0.22 states per eV and atom at the Fermi level.", "The resistivity times λ is 181 × 10⁻¹⁶ Ω m² along b, 185 along a and 1500 normal to the ab plane, with a harmonic mean of 259. A product of over 999 isn't given as a value, since it is only rough, and the k-mesh's noise can make it far too low.", "A plasma frequency under 0.2 eV may be mostly the k-mesh's noise.", "In this method it has few carriers, whose number rests on a slight overlap of the bands, so these figures are only rough.", "The remaining notes are on the crystal's structure and ground state.", "The ground state's moments on protactinium are the spins alone, without the orbital moments that spin–orbit coupling brings. The real moments on protactinium, and their order, may be quite different, or they may vanish."]}, "run_times": {"this_property": ["r²SCAN+rVV10 single point with band energies, 5 runs (16 atoms, 240 k-points, spin-polarised): from 53 s (bands at 59 k-points) to 2.3 min (bands at 320 k-points) on 16 vCPUs (Intel Xeon), summing to 7.1 min.", "BoltzTraP2, band interpolation and Boltzmann transport, 3 runs (16 atoms, 12 bands): from 2 s (59 irreducible k-points) to 3 s (364 irreducible k-points) on 4 vCPUs (Intel Xeon), summing to 8 s.", "Together these used 1.9 vCPU-hours."]}}